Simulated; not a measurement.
{"formula": "Ba2ZnAsP", "space_group": "Pmmn", "property": "orbital make-up of the electronic states", "method": {"name": "r²SCAN+rVV10, with Löwdin's projections of the states", "program": "our DFT code", "known_error": "In our tests on 61 crystals, our DFT code and VASP agreed within 0.05 eV on a centre and 1 point on a share nine times in ten, but another choice of orbitals often changes a share by 10 to 60% of itself, and typically moves a centre by 0.1 eV, or by 0.3 for an early metal's d and 0.7 for a metal's p."}, "notes": ["Our DFT code projects the states on free atoms' orbitals, made orthogonal by Löwdin's method, and our own script averages over energy, so counts and shares are approximate.", "A shell's centre is the mean energy of the middle 80% of its filled states, over all its element's atoms, and its marks are the means around their 10% and 90% points. Its count includes its share of the bonds, so a formally empty shell has one too.", "In our tests against measurement (in arXiv:1505.05245 and arXiv:2007.11150), r²SCAN put the d states of Zn and Cd 1.6 to 3.2 eV too high.", "Energies are from the valence-band top, and states are counted down to −17 eV. A shell may have gaps between its marks, so its centre is a mean and needn't be a level. Weight in a distant band can pull a mark far out, and the centre too.", "The shares of the highest filled and the lowest empty state are means over any states that are degenerate with them. Those within 0.3 eV can differ, since a flatter band nearby can outweigh that state.", "The rest of the states lies in shells that aren't named, such as most elements' outer s, or in no orbital, as between the atoms. Most metals' empty p shells aren't projected on, so their neighbours' counts and shares take in part of that weight.", "The empty d shell of Ba is projected on for the shares, and not for the counts.", "The d shell of Ba is wide enough to take in part of the neighbours' states, so its weight in the filled states can be too high.", "These states are calculated without spin–orbit coupling, which would split Ba 5p."], "caution": "The crystal's structure or ground state is in some doubt; see the notes after the results.", "values": {"filled_shells": {"Ba 5p": {"electrons_per_atom": 6.0, "centre_eV": -13.6, "lower_mark_eV": -13.9, "upper_mark_eV": -12.9}, "Zn 3d": {"electrons_per_atom": 10.0, "centre_eV": -7.61, "lower_mark_eV": -7.8, "upper_mark_eV": -7.4}, "As 4s": {"electrons_per_atom": 1.8, "centre_eV": -9.83, "lower_mark_eV": -11.4, "upper_mark_eV": -7.8}, "As 4p": {"electrons_per_atom": 4.9, "centre_eV": -1.62, "lower_mark_eV": -3.8, "upper_mark_eV": -0.6}, "P 3p": {"electrons_per_atom": 4.8, "centre_eV": -2.3, "lower_mark_eV": -4.9, "upper_mark_eV": -1.2}}, "shares_within_0.3_eV_of_the_valence_band_top_percent": {"As 4p": 68, "Ba 5d": 16, "P 3p": 11, "Zn 3d": 1, "the rest": 4}, "shares_within_0.3_eV_of_the_conduction_band_bottom_percent": {"Ba 5d": 70, "As 4p": 5, "P 3p": 4, "the rest": 20}, "shares_of_the_highest_filled_state_percent": {"As 4p": 72, "P 3p": 14, "Ba 5d": 10, "Zn 3d": 1, "the rest": 3}, "shares_of_the_lowest_empty_state_percent": {"Ba 5d": 60, "P 3p": 9, "As 4p": 2, "Zn 3d": 1, "the rest": 28}}, "structure": {"origin_choice": 2, "cell": {"a": 4.303, "b": 8.47, "c": 8.092}, "sites": [["Ba", "4e", 0.25, 0.0188, 0.2283], ["Zn", "2a", 0.25, 0.25, 0.5916], ["As", "2a", 0.25, 0.25, 0.8921], ["P", "2b", 0.25, 0.75, 0.5544]], "relaxed_in": "r²SCAN+rVV10", "starting_structure": "a calculated one from the Alexandria database"}, "ground_state": {"method": "r²SCAN+rVV10", "program": "our DFT code", "energy_above_hull_meV_per_atom": 33, "magnetic_order": "none"}, "notes_on_the_results": {"notes": ["The highest energy at which Ba 5p holds most of the states is −13.28 eV, and the next band begins 2.45 eV above that.", "The remaining notes are on the crystal's structure and ground state.", "In r²SCAN+rVV10, a gap as narrow as this crystal's is often half the real one, or less."]}, "run_times": {"this_property": ["Our DFT code, r²SCAN+rVV10 single point with density of states, 2 runs (10 atoms, 112 k-points, 637-point k-mesh for the density of states): 20 to 24 s each on 16 vCPUs (AMD EPYC).", "Of these, the runs added for the analysis of the shells (methods run: r²SCAN+rVV10) used 6.4 vCPU-minutes.", "Of these, the runs added for the analysis of the band edges (methods run: r²SCAN+rVV10) used 5.3 vCPU-minutes.", "A calculation may also rest on runs that weren't added for it."]}}